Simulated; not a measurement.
{"formula": "Sc2TiAgN", "space_group": "P4/mmm", "property": "relaxed structure and formation energy", "method": {"name": "r²SCAN", "program": "dft", "known_error": "On compounds other than oxides and halides in our tests, it missed measured formation enthalpies by 0.06 eV per atom and volumes by 1.6% on average. Its competing phases and elements may have used any of our builds. Put on one zero, their energies agreed within 0.13 meV per atom in nine of ten, but about one magnetic run in fifty ended in another state."}, "notes": ["A learned potential took the relaxation's first steps, and DFT finished it. No distortion of lower symmetry was looked for, except any that an order of spins or orbitals brings, so the crystal may be unstable against one.", "The hull is built from a list of measured and predicted phases of these elements, in the same method. Most of those were relaxed by a learned potential and then loosely by DFT, which in a few left the potential's cell as it was.", "In our tests the cohesive energies of 22 transition metals missed by 0.4 eV per atom on average, and a compound carries its elements' errors in proportion.", "The states at the Fermi level are averaged over about 0.1 eV.", "The formation energy is relative to hcp Sc (ferromagnetic in r²SCAN, unlike the real metal; the moments lower that metal by about 40 meV per Sc atom), ω-Ti (lower in r²SCAN than its usual form), fcc Ag and N₂ molecules.", "Our list of phases has no other structure of this formula, so none was compared."], "caution": "Some of these results are doubtful; see the notes after them.", "structure": {"cell": {"a": 4.437, "c": 4.114}, "sites": [["Sc", "2e", 0, 0.5, 0.5], ["Ti", "1a", 0, 0, 0], ["Ag", "1c", 0.5, 0.5, 0], ["N", "1b", 0, 0, 0.5]], "relaxed_in": "r²SCAN", "before_relaxation": {"source": "a calculated one from the Alexandria database", "space_group": "P4/mmm", "cell": {"a": 4.459, "c": 4.125}, "sites": [["Sc", "2e", 0, 0.5, 0.5], ["Ti", "1a", 0, 0, 0], ["Ag", "1c", 0.5, 0.5, 0], ["N", "1b", 0, 0, 0.5]]}}, "values": {"formation_energy_eV_per_atom": -0.942, "energy_above_hull_meV_per_atom": 60, "cohesive_energy_eV_per_atom": 5.02, "band_gap_eV": 0.0, "states_at_fermi_level_per_eV_per_atom": 0.41, "unenhanced_sommerfeld_coefficient_mJ_per_K2_per_mol_of_atoms": 0.97, "density_g_per_cm3": 5.32, "volume_Å3_per_atom": 16.2, "magnetic_order": "antiferromagnetic", "kind_of_order_is_decided_in_this_method": true, "net_moment_μB_per_formula_unit": 0.0, "dimensions_of_bonding": 3, "is_polar": false, "nearest_neighbours_Å": {"Ti–N": 2.06, "Sc–N": 2.22, "Sc–Ag": 3.03}, "neighbours": {"Sc": "2 N at 2.22 Å (180° apart), 4 Ti at 3.03 Å, 4 Ag at 3.03 Å and 4 Sc at 3.14 Å", "Ti": "2 N at 2.06 Å (180° apart), 8 Sc at 3.03 Å and 4 Ag at 3.14 Å", "Ag": "8 Sc at 3.03 Å and 4 Ti at 3.14 Å [cuboctahedron]", "N": "2 Ti at 2.06 Å and 4 Sc at 2.22 Å [NTi₂Sc₄ octahedron]"}, "lowest_mixture_of_other_formulas": [{"formula": "Sc3AgN", "space_group": "C2/m", "share_of_atoms": 0.5, "formation_energy_eV_per_atom": -1.024, "structure_is_from": "OQMD"}, {"formula": "Ti2N", "space_group": "P4_2/mnm", "share_of_atoms": 0.3, "formation_energy_eV_per_atom": -1.458, "structure_is_from": "the Materials Project"}, {"formula": "ScAg", "space_group": "Pm-3m", "share_of_atoms": 0.2, "formation_energy_eV_per_atom": -0.266, "structure_is_from": "the Materials Project"}], "energy_above_that_mixture_meV_per_atom": 60}, "notes_on_the_results": {"notes": ["Only some starts reach its moments, and DFT often gives such a metal moments that the real one lacks, so this one's may not be real."]}, "run_times": {"relaxation_and_ground_state": ["The learned potential PET-MAD, first guess at the structure, which DFT may not use (5 atoms): 12 s on 4 vCPUs (AMD EPYC).", "r²SCAN single point, 12 runs: from 10 s (5 atoms, 108 k-points, spin-polarised) to 56 s (10 atoms, 192 k-points, spin-polarised, light settings) on 4 vCPUs (Intel Xeon), summing to 5.2 min.", "r²SCAN single point, 2 runs (spin-polarised): 10 s (10 atoms, 512 k-points) and 15 s (20 atoms, 96 k-points, light settings) on 16 vCPUs.", "r²SCAN relaxation, 3 runs (5 atoms, 432 k-points, 5 steps): from 13 s to 59 s (spin-polarised) on 4 vCPUs (Intel Xeon), summing to 1.8 min.", "r²SCAN relaxation (10 atoms, 216 k-points, spin-polarised, 5 steps): 34 s on 16 vCPUs (Intel Xeon).", "r²SCAN single point with band energies (10 atoms, 512 k-points, bands at 250 k-points, spin-polarised): 66 s on 16 vCPUs (Intel Xeon).", "Together these used 62 vCPU-minutes."]}}